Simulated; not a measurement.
{"formula": "KOH", "space_group": "P2_1/c", "property": "relaxed structure and ground state", "method": {"name": "r²SCAN0", "program": "dft", "in_general": "The crystal is relaxed with density functional theory in a plane-wave PAW code, using r²SCAN0, a hybrid of r²SCAN with a quarter of exact exchange, with spin. DFT starts from a learned potential's guess (PET-MAD or PET-OMat) where that lies near the starting structure, and from the starting structure too where the guess goes far. A few collinear magnetic orders are tried wherever a moment survives, and the relaxation keeps the starting symmetry unless such an order lowers it. All this is at 0 K, for perfectly ordered crystals, without zero-point energy, spin–orbit coupling, a Hubbard U or long-range dispersion forces. Here r²SCAN relaxes each crystal first and searches its magnetic orders. r²SCAN0 then relaxes it again on a coarser k-mesh, and its energy is corrected to the usual mesh by the change that r²SCAN shows between the two. In HSE06, where we tested it, that leaves an error of about 2 meV per atom in an insulator, and up to 20 in a metal. Where both functionals give a crystal no moments and a gap of over 0.15 eV, and r²SCAN shows that the coarser mesh displaces its structure, that is corrected in the same way.", "caveats": ["When hot, KOH is cubic, with its OH ions oriented at random. This is an ordered monoclinic form."]}, "values": {"volume_Å3_per_atom": 13.44, "density_g_per_cm3": 2.31, "formation_energy_eV_per_atom": -1.438, "band_gap_eV": 6.78, "least_direct_gap_eV": 6.8, "magnetic_order": "none"}, "structure": {"cell": {"a": 5.605, "b": 3.947, "c": 7.805, "beta": 110.86}, "sites": [["K", "4e", 0.2197, 0.2486, 0.4308], ["O", "4e", 0.2878, 0.731, 0.1996], ["H", "4e", 0.4304, 0.6152, 0.7326]], "relaxed_in": "r²SCAN0", "starting_structure": "a measured one, of the deuterated compound, from the Crystallography Open Database", "before_relaxation": {"space_group": "P2_1/c", "cell": {"a": 5.903, "b": 3.942, "c": 7.922, "beta": 113.95}, "sites": [["K", "4e", 0.205, 0.243, 0.441], ["O", "4e", 0.266, 0.736, 0.211], ["H", "4e", 0.431, 0.639, 0.737]]}}, "measured": ["Measured at an unlisted temperature: a = 5.903 Å, b = 3.942 Å, c = 7.922 Å and β = 113.95° (Mach et al., Zeitschrift für anorganische und allgemeine Chemie 553, 187, 1987; COD 1538672). That crystal had deuterium in place of hydrogen. The relaxed volume is 4.2% smaller. In the measured cell, the relaxed fractional coordinates put every atom within 0.19 Å of its measured place."], "notes_on_the_results": {"notes": ["Relaxed KOH: space group P2_1/c, 12 atoms in the primitive cell, 13.44 Å³ per atom, 2.31 g/cm³", "Neighbours: K has 7 O at 2.66 to 3.27 Å. O has 1 H at 0.96 Å and 7 K at 2.66 to 3.27 Å. H has 1 O at 0.96 Å, and faces 1 O at 2.01 Å (O–H···O 176°). The shortest K–K distance is 3.53 Å.", "The strongest bonds, judged by their lengths, form a three-dimensional network, which would be layers without the K–O bonds of 3.21 Å or more.", "DFT ends in this structure both from the starting structure and from a learned potential's guess. Those two relaxations were in r²SCAN, from whose result r²SCAN0 went on.", "Formation energy: −1.438 eV per atom, from bcc K (space group Im-3m), O₂ molecules and H₂ molecules.", "Magnetism: no moments.", "r²SCAN had relaxed the crystal to 13.59 Å³ per atom.", "Band gap (r²SCAN0): 6.78 eV, indirect, from the zone-boundary point k = (0.5, 0, 0) to Γ. The least direct gap is 6.80 eV, at Γ. On this structure r²SCAN's gap is 4.63 eV, and its least direct gap is 4.65 eV. Here k is in the reciprocal axes of the conventional cell."]}, "run_times": {"this_calculation": ["r²SCAN single point, 5 runs (12 atoms): from 3 s (24 k-points) to 16 s (60 k-points, spin-polarised) on 4 vCPUs, summing to 50 s.", "r²SCAN relaxation, 3 runs (12 atoms): from 20 s (36 k-points, 7 steps) to 30 s (60 k-points, 15 steps) on 4 vCPUs, summing to 72 s.", "r²SCAN0 relaxation (12 atoms, 24 k-points, 6 steps): 60 s on 16 vCPUs (AMD EPYC).", "r²SCAN single point with band energies (12 atoms, 60 k-points, bands at 135 k-points): 3 s on 16 vCPUs (AMD EPYC).", "r²SCAN single point with band energies (12 atoms, 60 k-points, bands at 22 k-points): 5 s on 4 vCPUs (Intel Xeon).", "r²SCAN0 single point with band energies (12 atoms, 36 k-points, bands at 1 k-point): 18 s on 16 vCPUs (AMD EPYC).", "Together these used 30 vCPU-minutes."]}}